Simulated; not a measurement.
{"formula": "AgBiP2Se6", "space_group": "R-3", "property": "point defect", "of": {"defect": "S on Se's site", "site": ["Se", "18f", 0.0113, 0.6475, 0.8716]}, "method": {"name": "r²SCAN+rVV10 supercell at one k-point, searched from several starting structures in PBEsol, corrected for its size, and set against HSE06's band edges", "program": "VASP 6.6.1, with our DFT code for the band edges and the permittivity, and pydefect 0.10.1 for the correction", "known_error": "This sort of defect wasn't checked systematically, but donors' levels deeper than 0.1 eV were 0.4 eV from measured ones on average, and anion vacancies' 0.6 eV; formation energies were 0.5 eV off for Schottky and Frenkel pairs, nearly all in halides, and a like calculation of neutral oxygen vacancies was 0.8 eV off."}, "notes": ["An electron that might trap itself beside it wasn't sought. Only the nearest neighbours are listed, so longer bonds may be left out.", "The remaining notes are on the crystal's structure and ground state.", "r²SCAN+rVV10 puts Cu's and Ag's filled d levels too high, so such a compound's gap is typically 0.6 to 1.1 eV too narrow, and can close.", "With spin–orbit coupling a gap in r²SCAN+rVV10 is usually too narrow, so it needn't be nearer the real one than the gap without."], "caution": "Some of these results are doubtful; see the notes after them.", "values": {"stable_charges": null, "transition_levels": null, "formation_energy_with_fermi_level_at_valence_band_top_eV": null, "formation_energy_with_fermi_level_in_mid_gap_eV": null}, "structure": {"cell": {"a": 6.665, "c": 40.044}, "sites": [["Ag", "6c", 0, 0, 0.0932], ["Bi", "6c", 0, 0, 0.4125], ["P", "6c", 0, 0, 0.2223], ["P", "6c", 0, 0, 0.2789], ["Se", "18f", 0.0009, 0.3746, 0.6274], ["Se", "18f", 0.0113, 0.6475, 0.8716]], "relaxed_in": "r²SCAN+rVV10", "starting_structure": "a measured one from the Crystallography Open Database"}, "ground_state": {"method": "r²SCAN+rVV10", "program": "our DFT code", "energy_above_hull_meV_per_atom": 0, "magnetic_order": "none"}, "notes_on_the_results": {"notes": ["Charges from +2 to −2 were calculated, in a supercell of 60 atoms whose images lie 11.5 Å apart. There, at one mean-value k-point, away from Γ, VASP relaxed 17 defect structures with PBEsol, and then, with r²SCAN+rVV10, the best at each charge that the defect held. A relaxation stops, often at its first step in the second functional, once it is predicted to gain under 4 meV more in the first or 8 meV in the second, and that gain is counted. One that runs out of steps may have up to 50 meV left. The size correction (after Kumagai and Oba) uses a static permittivity taken as 8 to 25 by axis. In our DFT code's perturbation theory with r²SCAN a polar vibration is too near zero in frequency to fix the permittivity, and that vibration is taken as real and very soft. Of two sites it is on the one that is lowest at a charge of 0, by 0.01 eV in PBEsol. Its other charges were started only there, and on another site its levels may differ.", "The band edges are HSE06's, by our DFT code, 2.0 eV apart. Aligned by the mean electrostatic potential, HSE06's valence-band top lies 0.21 eV below r²SCAN+rVV10's, and its conduction-band bottom 0.20 eV above r²SCAN+rVV10's, whose gap is 1.62 eV with the supercell's settings. These values leave out spin–orbit coupling, which narrows the ground state's gap by 0.36 eV. Unless it is said below, a deep level stays put while those edges move, so its depth changes by that edge's shift.", "The defect's levels aren't settled, since at a charge of −2 the whole cell rearranged. Started from the same rearrangement, the perfect supercell gains nothing that matters in PBEsol, so the rearrangement is the defect's own, and reaches too far for this cell.", "The study goes on without counting those runs of the defect, so none of the numbers below is settled. As the Fermi level rises through the gap, the defect's charge goes from +1 to 0, then −2. (+1/0) lies 0.10 eV above the valence-band top and 1.94 eV below the conduction-band bottom: its hole traps itself on and around one Ag (one with 6 Se neighbours), though it is at the point of spreading. That comes from the closed shell's own orbital, counted from the band edge, which avoids the self-interaction that spreads such a carrier. This level moves with that edge, so HSE06's shift is no part of its depth. In our tests a carrier that spreads this far over its neighbours came out 0.2 to 0.3 eV too deep in a cell of the usual size. This study doesn't try the perfect crystal, which may trap a hole as deeply by itself. (0/−2) lies 1.72 eV above the valence-band top and 0.32 eV below the conduction-band bottom. It takes more than one electron at once (negative U), and there the charge −1 lies 0.22 eV higher.", "At a charge of 0, it has 1 P at 2.02 Å, where Se had 1 P at 2.20 Å. At a charge of −2, it has 1 P at 2.01 Å, where Se had 1 P at 2.20 Å, and lies 0.5 Å off the site, and one Se atom has moved 0.9 Å towards the defect's site. At a charge of +1 the defect has the trapped hole. 30% of its orbital is on one Ag, with 44% in all on four Se nearby. The Ag's 6 bonds to Se, of 2.74 to 3.05 Å, change by between −0.28 and +0.16 Å.", "Formation energy, not settled: 0.02 eV with the Fermi level in mid-gap (−0.08 eV at the valence-band top and −0.63 eV at the conduction-band bottom), under the conditions of growth that favour the defect most, with chemical potentials, counted from the elements at 0 K, of −0.19 eV for S and 0.00 eV for Se, in equilibrium with solid AgBiP₂S₆ from the Materials Project. Where the energy is below zero, the defect would form until it had moved the Fermi level.", "At a charge of −2 the defect can capture a hole from the valence-band top, which frees 1.50 eV. Its luminescence isn't settled, since its levels aren't, so these numbers are only for information. The atoms then move, by 15.1 amu^½ Å in mass-weighted distance, and give 0.51 eV to phonons, so the emission peaks at 0.99 eV. Of that relaxation, 0.03 eV is the correction for the cell's size, mostly for the ions' polarisation beyond it. The motion and its forces are only those within the cell. By the forces that set off that motion, the phonons' mean energy is 17 meV, and so the Huang–Rhys factor is 29. That makes the band 0.22 eV wide at half its height in the cold, and 0.39 eV at 300 K. The two states' parabolas cross 0.48 eV up, which is the classical barrier to capture without light. Any error in HSE06's gap passes into these energies. This capture is at the level (−1/−2), 1.50 eV above the valence-band top and 0.55 eV below the conduction-band bottom. That isn't among the levels above, since the state at a charge of −1 misses being stable by 0.22 eV where it comes nearest. In that state, with one unpaired electron and 72% of the atoms' spin on three Se and one P, it has 1 P at 2.01 Å, where Se had 1 P at 2.20 Å.", "At a charge of −2 at least one starting structure didn't settle, or rearranged the whole cell, and is left out.", "These further numbers aren't settled. Another state at a charge of −2 isn't counted, since the whole cell rearranged. If it is counted, then by r²SCAN+rVV10's own states, at 0, −1 and −2, without the trapped one, (0/−2) lies 0.50 eV below the conduction-band bottom.", "The remaining notes are on the crystal's structure and ground state.", "The ground state's band edges weren't searched for again with spin–orbit coupling, so its gap with that may be too wide."]}, "run_times": {"this_property": ["Our DFT code, r²SCAN single point (20 atoms, 25 k-points): 11 s on 4 vCPUs (AMD EPYC).", "Our DFT code, r²SCAN single point (20 atoms, 98 k-points): 10 s on 16 vCPUs (AMD EPYC).", "Our DFT code, r²SCAN single point with band energies, 3 runs (20 atoms, 25 k-points): from 8 s (bands at 19 k-points) to 10 s (bands at 41 k-points) on 16 vCPUs (AMD EPYC), summing to 27 s.", "Our DFT code, r²SCAN single point with band energies (20 atoms, 49 k-points, bands at 4 k-points): 20 s on 4 vCPUs (AMD EPYC).", "Our DFT code, HSE06 single point with band energies (20 atoms, 25 k-points, bands at 3 k-points): 3.7 min on 16 vCPUs (AMD EPYC).", "Our DFT code, r²SCAN DFPT Γ-point phonons, permittivity and Born charges with their ground state (20 atoms, 32 k-points, further k-points of its own for the field's response): 3.4 min on 16 vCPUs (AMD EPYC).", "pydefect, finite-size charge corrections, 21 runs: 2 s each on 4 vCPUs (Intel Xeon), summing to 42 s.", "Its runs, timed or not, include those on the perfect crystal, and any on an element, but not those behind its hull of competing phases."]}}